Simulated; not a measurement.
{"formula": "Dy4Ir7Ge6", "space_group": "Im-3m", "property": "Bader charges", "method": {"name": "r²SCAN, with Bader's analysis of the density", "program": "our DFT code", "known_error": "In our tests on ten compounds of lanthanides with 4f in the core, our DFT code's charge on the lanthanide was 0.03 to 0.08 e higher than VASP's, and no other element's differed by more."}, "notes": ["Sites are numbered by element in the order of the structure's list, and are given only where an element's atoms differ by 0.05 e or more.", "A Bader charge is not an oxidation state: in a salt it's usually smaller, and in an alloy it also counts how the atoms share the space.", "Our own script averages the atoms' charges, and gives any maximum of the density on a bond between two like atoms of a non-metal or metalloid to those atoms.", "Electrons between the atoms, as in an electride, count as an atom's unless the density has a maximum there.", "The values leave out spin–orbit coupling.", "The remaining notes are on the crystal's structure and ground state.", "Dy is calculated as trivalent, with its 4f electrons held in the core, so their moment and levels are left out. Its PAW file is pslibrary's, regenerated with an added f projector that was set by agreement with VASP.", "The ground state's values with spin–orbit coupling are our DFT code's without it, plus the changes that VASP finds in r²SCAN, since our DFT code can't add it with our PAW files that hold 4f electrons in the core."], "values": {"mean_charges_e": {"Dy": 1.7, "Ir": -0.96, "Ge": -0.01}, "charges_of_unlike_sites_e": {"Ir1": -0.92, "Ir2": -0.97}, "mean_basin_volumes_Å3": {"Dy": 14.3, "Ir": 19.9, "Ge": 15.7}}, "structure": {"cell": {"a": 8.346}, "sites": [["Dy", "8c", 0.25, 0.25, 0.25], ["Ir", "2a", 0, 0, 0], ["Ir", "12d", 0.25, 0, 0.5], ["Ge", "12e", 0.3195, 0, 0]], "relaxed_in": "r²SCAN", "starting_structure": "a calculated one from the Materials Project"}, "ground_state": {"method": "r²SCAN", "program": "our DFT code", "energy_above_hull_meV_per_atom": 0, "magnetic_order_without_4f_moments": "none"}, "run_times": {"this_property": ["Our DFT code, r²SCAN single point with Bader charges (17 atoms, 7×7×7 k-mesh): 48 s on 4 vCPUs (AMD EPYC)."]}}